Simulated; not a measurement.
{"formula": "Ca2Pd6InB", "space_group": "C2/m", "property": "Bader charges", "method": {"name": "r²SCAN, with Bader's analysis of the density", "program": "our DFT code", "known_error": "In our tests on over 100 crystals, our DFT code's and VASP's mean charges of an element differed by 0.01 e in the median, and by about 0.3 e at most, in perchlorates, where our DFT code's match a calculation with all the electrons."}, "notes": ["A Bader charge is not an oxidation state: in a salt it's usually smaller, and in an alloy it also counts how the atoms share the space.", "Our own script averages the atoms' charges, and gives any maximum of the density on a bond between two like atoms of a non-metal or metalloid to those atoms.", "Electrons between the atoms, as in an electride, count as an atom's unless the density has a maximum there."], "values": {"mean_charges_e": {"Ca": 1.44, "Pd": -0.56, "In": 0.25, "B": 0.24}, "mean_basin_volumes_Å3": {"Ca": 14.6, "Pd": 21.9, "In": 21.8, "B": 6.0}}, "structure": {"cell": {"a": 9.957, "b": 5.746, "c": 7.39, "beta": 116.99}, "sites": [["Ca", "4i", 0.2722, 0, 0.8121], ["Pd", "4i", 0.2682, 0, 0.3302], ["Pd", "8j", 0.0259, 0.2409, 0.3246], ["In", "2a", 0, 0, 0], ["B", "2d", 0, 0.5, 0.5]], "relaxed_in": "r²SCAN", "starting_structure": "a calculated one from the Alexandria database"}, "ground_state": {"method": "r²SCAN", "program": "our DFT code", "energy_above_hull_meV_per_atom": 95, "magnetic_order": "none"}, "notes_on_the_results": {"notes": ["The remaining notes are on the crystal's structure and ground state.", "The crystal's structure is within 0.1 Å of space group R-3m."]}, "run_times": {"this_property": ["Our DFT code, r²SCAN single point with Bader charges (10 atoms, 480 k-points): 16 s on 16 vCPUs (AMD EPYC)."]}}